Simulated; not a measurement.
{"formula": "Tl3Y2SbSe6", "space_group": "C2/m", "property": "electric field gradients and quadrupole couplings", "method": {"name": "r²SCAN+rVV10", "program": "dft", "known_error": "In our tests on 74 crystals, 83 quadrupole couplings of various elements lay typically 10% from the measured ones, and within 25% four times in five, though small ones can be far off."}, "notes": ["The gradients are for atoms at rest. Vzz is the tensor's principal value of largest size. A coupling is the size of eQVzz/h, for the isotope's tabulated quadrupole moment Q (Stone, IAEA, INDC(NDS)-0833, 2021). A site's number counts its element's sites in the structure's order.", "Spin–orbit coupling is left out, which can move the gradients at and beside Tl and Sb. In our tests it moved some heavy elements' by next to nothing, and Bi's in Bi₂Se₃ by over half.", "We haven't compared a gradient at Tl1 and Tl2 with measurement, so the known error doesn't cover it.", "The remaining notes are on the crystal's structure and ground state.", "Without spin–orbit coupling, a narrow gap in r²SCAN+rVV10 of a compound of Sb, Te, Hg or Tl can be too wide as well as too narrow.", "With spin–orbit coupling a gap in r²SCAN+rVV10 is usually too narrow, so it needn't be nearer the real one than the gap without."], "structure": {"cell": {"a": 7.192, "b": 12.465, "c": 7.997, "beta": 107.43}, "sites": [["Tl", "2a", 0, 0, 0], ["Tl", "4g", 0, 0.3321, 0], ["Y", "4h", 0, 0.1666, 0.5], ["Sb", "2d", 0, 0.5, 0.5], ["Se", "4i", 0.2354, 0, 0.7081], ["Se", "8j", 0.2358, 0.333, 0.7067]], "relaxed_in": "r²SCAN+rVV10", "starting_structure": "a calculated one from the Alexandria database"}, "values": {"sites": {"Tl1": {"Vzz_1e21_V_per_m2": -6.09, "asymmetry": 0.37}, "Tl2": {"Vzz_1e21_V_per_m2": -6.1, "asymmetry": 0.16}, "Y": {"Vzz_1e21_V_per_m2": 1.3, "asymmetry": 0.13}, "Sb": {"Vzz_1e21_V_per_m2": -3.45, "asymmetry": 0.06, "Vzz_axis": "at 56° to its shortest bond (to Se)", "isotope": "121Sb", "quadrupole_coupling_size_MHz": 45.3, "highest_NQR_line_MHz": 13.6}, "Se1": {"Vzz_1e21_V_per_m2": 15.5, "asymmetry": 0.18}, "Se2": {"Vzz_1e21_V_per_m2": 15.6, "asymmetry": 0.15}}}, "ground_state": {"method": "r²SCAN+rVV10", "program": "dft", "energy_above_hull_meV_per_atom": 3, "magnetic_order": "none"}, "notes_on_the_results": {"notes": ["By Löwdin's projections, Sb's p orbital along the axis of Vzz holds 0.80 electrons, and the two across it 0.77 each on average. These counts move charge from anions to cations, so they compare only between sites with like neighbours, and to about 0.03 electron. In our tests an imbalance of under 0.2 electron followed the gradient poorly."]}, "run_times": {"this_property": ["r²SCAN+rVV10 single point with electric field gradients (12 atoms, 108 k-points): 19 s on 16 vCPUs (AMD EPYC).", "r²SCAN+rVV10 single point (12 atoms, 108 k-points): 13 s on 16 vCPUs (AMD EPYC).", "Together these used 8.5 vCPU-minutes."]}}